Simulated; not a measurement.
{"formula": "Cu2NbV3(PO4)6", "space_group": "P1", "property": "electric field gradients and quadrupole couplings", "method": {"name": "r²SCAN+U (U = 1 eV on V)", "program": "dft", "known_error": "In our tests on 74 crystals, none a known magnet or with a U, 83 quadrupole couplings lay typically 10% from the measured ones, but small ones can be far off, and in four salts with nearly degenerate d orbitals Fe's Mössbauer splittings were mostly 1.6 to 3 times too large."}, "notes": ["The gradients are for atoms at rest. Vzz is the tensor's principal value of largest size. A coupling is the size of eQVzz/h, for the isotope's tabulated quadrupole moment Q (Stone, IAEA, INDC(NDS)-0833, 2021). A site's number counts its element's sites in the structure's order.", "The gradients are those of the magnetic state, whose order, uneven filling of the orbitals or slight distortion can give a site a gradient or an asymmetry that the structure's symmetry forbids. Where it makes a site's atoms differ, the largest is given. An NQR line leaves out the hyperfine field of that order, which would split it.", "The remaining notes are on the crystal's structure and ground state.", "r²SCAN binds monovalent Cu in oxides too weakly against divalent Cu and the metal, by about 0.1 eV for each Cu atom in our test against measurement. So it makes Cu₂O unstable against CuO and Cu, though the real one is stable.", "r²SCAN+U can choose the wrong magnetic order, or give one to a crystal that really has none.", "With a U, an order of the d orbitals can distort a crystal far more than it really does."], "caution": "Some of these results are doubtful; see the notes after them.", "structure": {"cell": {"a": 8.585, "b": 8.617, "c": 8.657, "alpha": 90.51, "beta": 119.05, "gamma": 119.74}, "sites": [["Cu", "1a", 0, 0, 0], ["Cu", "1a", 0.0927, 0.7482, 0.4131], ["Nb", "1a", 0.2246, 0.6909, 0.9421], ["V", "1a", 0.2262, 0.2004, 0.4535], ["V", "1a", 0.6447, 0.419, 0.0989], ["V", "1a", 0.6535, 0.9273, 0.6], ["P", "1a", 0.1578, 0.297, 0.7904], ["P", "1a", 0.1582, 0.5259, 0.2832], ["P", "1a", 0.4419, 0.0248, 0.7706], ["P", "1a", 0.4509, 0.1035, 0.2788], ["P", "1a", 0.7239, 0.5938, 0.7828], ["P", "1a", 0.7367, 0.8203, 0.2783], ["O", "1a", 0.1167, 0.4553, 0.7806], ["O", "1a", 0.158, 0.5606, 0.1103], ["O", "1a", 0.1597, 0.2537, 0.6227], ["O", "1a", 0.1757, 0.3637, 0.3126], ["O", "1a", 0.2565, 0.1006, 0.2569], ["O", "1a", 0.278, 0.0113, 0.57], ["O", "1a", 0.2927, 0.8323, 0.7841], ["O", "1a", 0.3318, 0.7147, 0.4509], ["O", "1a", 0.341, 0.9318, 0.1138], ["O", "1a", 0.3706, 0.3756, 0.9789], ["O", "1a", 0.5169, 0.7443, 0.0911], ["O", "1a", 0.5248, 0.1887, 0.9184], ["O", "1a", 0.5352, 0.4205, 0.6146], ["O", "1a", 0.5844, 0.0887, 0.4645], ["O", "1a", 0.5957, 0.2862, 0.2597], ["O", "1a", 0.623, 0.0246, 0.7814], ["O", "1a", 0.7188, 0.8529, 0.4394], ["O", "1a", 0.7318, 0.7771, 0.7713], ["O", "1a", 0.7377, 0.5693, 0.9632], ["O", "1a", 0.7883, 0.6683, 0.2912], ["O", "1a", 0.9117, 0.9928, 0.2745], ["O", "1a", 0.9364, 0.6396, 0.8089], ["O", "1a", 0.9522, 0.4918, 0.2616], ["O", "1a", 0.9798, 0.1241, 0.795]], "relaxed_in": "r²SCAN+U (U = 1 eV on V)", "starting_structure": "a calculated one from the Materials Project"}, "values": {"sites": {"Cu1": {"Vzz_1e21_V_per_m2": 3.91, "asymmetry": 0.72, "Vzz_axis": "at 73° to its shortest bond (to O)", "isotope": "63Cu", "quadrupole_coupling_size_MHz": 20.8, "highest_NQR_line_MHz": 11.2}, "Cu2": {"Vzz_1e21_V_per_m2": -7.29, "asymmetry": 0.13, "Vzz_axis": "at 90° to its shortest bond (to O)", "isotope": "63Cu", "quadrupole_coupling_size_MHz": 38.8, "highest_NQR_line_MHz": 19.5}, "Nb": {"Vzz_1e21_V_per_m2": 2.58, "asymmetry": 0.16, "isotope": "93Nb", "quadrupole_coupling_size_MHz": 20.0, "highest_NQR_line_MHz": 3.32}, "V1": {"Vzz_1e21_V_per_m2": -7.44, "asymmetry": 0.87, "isotope": "51V", "quadrupole_coupling_size_MHz": 9.36, "highest_NQR_line_MHz": 1.84}, "V2": {"Vzz_1e21_V_per_m2": -4.39, "asymmetry": 0.81, "isotope": "51V", "quadrupole_coupling_size_MHz": 5.53, "highest_NQR_line_MHz": 1.1}, "V3": {"Vzz_1e21_V_per_m2": -7.6, "asymmetry": 0.77, "isotope": "51V", "quadrupole_coupling_size_MHz": 9.56, "highest_NQR_line_MHz": 1.92}, "P1": {"Vzz_1e21_V_per_m2": 1.86, "asymmetry": 0.55}, "P2": {"Vzz_1e21_V_per_m2": -2.76, "asymmetry": 0.27}, "P3": {"Vzz_1e21_V_per_m2": -3.27, "asymmetry": 0.75}, "P4": {"Vzz_1e21_V_per_m2": -2.48, "asymmetry": 0.72}, "P5": {"Vzz_1e21_V_per_m2": -2.25, "asymmetry": 0.67}, "P6": {"Vzz_1e21_V_per_m2": -2.54, "asymmetry": 0.5}, "O1": {"Vzz_1e21_V_per_m2": 8.81, "asymmetry": 0.05, "isotope": "17O", "quadrupole_coupling_size_MHz": 5.45, "highest_NQR_line_MHz": 1.63}, "O2": {"Vzz_1e21_V_per_m2": 9.68, "asymmetry": 0.1, "isotope": "17O", "quadrupole_coupling_size_MHz": 5.99, "highest_NQR_line_MHz": 1.79}, "O3": {"Vzz_1e21_V_per_m2": 10.2, "asymmetry": 0.16, "isotope": "17O", "quadrupole_coupling_size_MHz": 6.31, "highest_NQR_line_MHz": 1.88}, "O4": {"Vzz_1e21_V_per_m2": 9.5, "asymmetry": 0.05, "isotope": "17O", "quadrupole_coupling_size_MHz": 5.88, "highest_NQR_line_MHz": 1.76}, "O5": {"Vzz_1e21_V_per_m2": 8.64, "asymmetry": 0.88, "isotope": "17O", "quadrupole_coupling_size_MHz": 5.35, "highest_NQR_line_MHz": 1.44}, "O6": {"Vzz_1e21_V_per_m2": -9.53, "asymmetry": 0.79, "isotope": "17O", "quadrupole_coupling_size_MHz": 5.9, "highest_NQR_line_MHz": 1.62}, "O7": {"Vzz_1e21_V_per_m2": 8.79, "asymmetry": 0.28, "isotope": "17O", "quadrupole_coupling_size_MHz": 5.44, "highest_NQR_line_MHz": 1.61}, "O8": {"Vzz_1e21_V_per_m2": -8.55, "asymmetry": 0.86, "isotope": "17O", "quadrupole_coupling_size_MHz": 5.29, "highest_NQR_line_MHz": 1.43}, "O9": {"Vzz_1e21_V_per_m2": 9.62, "asymmetry": 0.06, "isotope": "17O", "quadrupole_coupling_size_MHz": 5.96, "highest_NQR_line_MHz": 1.79}, "O10": {"Vzz_1e21_V_per_m2": 9.56, "asymmetry": 0.26, "isotope": "17O", "quadrupole_coupling_size_MHz": 5.92, "highest_NQR_line_MHz": 1.75}, "O11": {"Vzz_1e21_V_per_m2": 9.57, "asymmetry": 0.07, "isotope": "17O", "quadrupole_coupling_size_MHz": 5.93, "highest_NQR_line_MHz": 1.78}, "O12": {"Vzz_1e21_V_per_m2": 10.4, "asymmetry": 0.19, "isotope": "17O", "quadrupole_coupling_size_MHz": 6.45, "highest_NQR_line_MHz": 1.92}, "O13": {"Vzz_1e21_V_per_m2": 9.79, "asymmetry": 0.05, "isotope": "17O", "quadrupole_coupling_size_MHz": 6.06, "highest_NQR_line_MHz": 1.82}, "O14": {"Vzz_1e21_V_per_m2": 10.0, "asymmetry": 0.07, "isotope": "17O", "quadrupole_coupling_size_MHz": 6.22, "highest_NQR_line_MHz": 1.86}, "O15": {"Vzz_1e21_V_per_m2": 9.61, "asymmetry": 0.08, "isotope": "17O", "quadrupole_coupling_size_MHz": 5.95, "highest_NQR_line_MHz": 1.78}, "O16": {"Vzz_1e21_V_per_m2": 8.99, "asymmetry": 0.16, "isotope": "17O", "quadrupole_coupling_size_MHz": 5.56, "highest_NQR_line_MHz": 1.66}, "O17": {"Vzz_1e21_V_per_m2": 9.99, "asymmetry": 0.21, "isotope": "17O", "quadrupole_coupling_size_MHz": 6.19, "highest_NQR_line_MHz": 1.84}, "O18": {"Vzz_1e21_V_per_m2": 9.02, "asymmetry": 0.9, "isotope": "17O", "quadrupole_coupling_size_MHz": 5.58, "highest_NQR_line_MHz": 1.5}, "O19": {"Vzz_1e21_V_per_m2": 9.35, "asymmetry": 0.12, "isotope": "17O", "quadrupole_coupling_size_MHz": 5.79, "highest_NQR_line_MHz": 1.73}, "O20": {"Vzz_1e21_V_per_m2": 8.79, "asymmetry": 0.97, "isotope": "17O", "quadrupole_coupling_size_MHz": 5.44, "highest_NQR_line_MHz": 1.45}, "O21": {"Vzz_1e21_V_per_m2": 9.3, "asymmetry": 0.36, "isotope": "17O", "quadrupole_coupling_size_MHz": 5.75, "highest_NQR_line_MHz": 1.68}, "O22": {"Vzz_1e21_V_per_m2": 9.25, "asymmetry": 0.08, "isotope": "17O", "quadrupole_coupling_size_MHz": 5.73, "highest_NQR_line_MHz": 1.72}, "O23": {"Vzz_1e21_V_per_m2": 8.27, "asymmetry": 0.93, "isotope": "17O", "quadrupole_coupling_size_MHz": 5.12, "highest_NQR_line_MHz": 1.37}, "O24": {"Vzz_1e21_V_per_m2": 9.18, "asymmetry": 0.76, "isotope": "17O", "quadrupole_coupling_size_MHz": 5.68, "highest_NQR_line_MHz": 1.56}}}, "ground_state": {"method": "r²SCAN+U", "program": "dft", "energy_above_hull_meV_per_atom": 23, "magnetic_order": "ferrimagnetic"}, "notes_on_the_results": {"notes": ["By Löwdin's projections, Cu1's d orbitals hold 9.57 electrons, and dxy + dx²−y² − (dxz + dyz)/2 − dz² is +0.11, with z along the axis of Vzz; Cu2's d orbitals hold 9.37 electrons, and dxy + dx²−y² − (dxz + dyz)/2 − dz² is −0.52, with z along the axis of Vzz. These counts move charge from anions to cations, so they compare only between sites with like neighbours, and to about 0.03 electron. A positive imbalance makes Vzz more positive, but uneven p orbitals, which aren't counted, often outweigh it.", "Where the asymmetry is near 1, Vzz's sign and axis say little.", "The remaining notes are on the crystal's structure and ground state.", "The crystal's relaxation moved far from the starting structure.", "The crystal's relaxation began in space group R3 with 36 atoms in the primitive cell, and didn't keep that symmetry.", "The electrons with a U may settle in several states, and this is the lowest that a search found in this cell.", "The crystal has moments on Cu, which has no U, and in our tests on such compounds so narrow a gap in r²SCAN+U was typically a seventh of HSE06's."]}, "run_times": {"this_property": ["r²SCAN+U single point with electric field gradients (36 atoms, 120 k-points, spin-polarised): 7.6 min on 16 vCPUs (AMD EPYC).", "r²SCAN+U single point (36 atoms, 120 k-points, spin-polarised): 7.7 min on 16 vCPUs (AMD EPYC).", "Together these used 4.1 vCPU-hours."]}}